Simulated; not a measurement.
{"formula": "Ca4NiO6", "space_group": "R-3c", "property": "lattice thermal conductivity", "of": {"temperature_K": 600}, "method": {"name": "the phonons' Boltzmann equation with three-phonon, four-phonon and isotope scattering, and wave-like tunnelling between branches, on forces from r²SCAN+U", "program": "The DFT code, phono3py 4.13 and FourPhonon 1.3, with our own scripts for the force constants", "known_error": "In our test of r²SCAN near 300 K on 44 crystals that are bonded in three dimensions, it lay typically 13% above single crystals' measured values and 50% above polycrystals', and one in ten was off by a factor of 2."}, "notes": ["The crystal is taken as perfectly ordered, and any mixing of its elements on one kind of site, as in a solid solution, would usually lower the conductivity, and greatly if their masses differ widely.", "The conductivity is a mean over directions, for the perfect lattice as it is at 0 K, whether or not that survives to this temperature.", "The force constants were fitted to the forces in 64 randomly displaced supercells, with Born charges found by perturbation theory with r²SCAN+U.", "The strongest bonds set the cubic forces' share, which says little of a loosely held atom.", "The carriers' medians are weighted by the heat that each mode carries, and that of the free path needn't be the product of the other two. These medians follow whichever modes still carry the heat, so more scattering can raise them.", "Branches are counted from the lowest at each wavevector.", "The phonons' mesh has 375 wavevectors, and a listed mode's share of the heat is that of all its equivalent wavevectors together. The modes nearest Γ also stand for the longer waves that the mesh misses, so their shares, and those of the lowest frequencies, depend on the mesh.", "Tunnelling between branches is in the conductivity, and is left out of the shares of the heat and of the medians.", "The grains' walls are taken to scatter every phonon. The values by axis within one grain have the bulk crystal's tunnelling.", "An element's sites are numbered in the order in which the structure lists them.", "Wavevectors q are in the reciprocal axes of the conventional cell.", "The remaining notes are on the crystal's structure and ground state.", "In a compound of low-spin Fe, Co or Ni without moments, the gap in r²SCAN+U can be too wide as well as too narrow."], "values": {"conductivity_W_per_m_K": 2.9, "conductivity_by_axis_W_per_m_K": {"a": 2.6, "b": 2.6, "c": 3.4}, "isotopically_pure_conductivity_W_per_m_K": 2.9, "conductivity_in_100_nm_grains_W_per_m_K": 2.6, "conductivity_by_axis_within_one_100_nm_grain_W_per_m_K": {"a": 2.4, "b": 2.4, "c": 3.1}, "frequency_below_which_heat_is_carried_in_100_nm_grains_cm-1": {"50%": 107, "90%": 350}, "percent_of_heat_by_the_lowest_three_branches_in_100_nm_grains": 60, "lattice_thermal_diffusivity_mm2_per_s": 0.9, "isochoric_heat_capacity_MJ_per_m3_K": 3.24, "heat_carriers": {"median_free_path_nm": 6.8, "median_speed_km_per_s": 3.8, "median_lifetime_ps": 1.8, "percent_of_heat_capacity_that_carries_half_the_heat": 1.0}, "frequency_below_which_heat_is_carried_cm-1": {"50%": 98, "90%": 333}, "percent_of_heat_by_frequency_cm-1": {"0 to 50": 20, "50 to 100": 32, "100 to 150": 21, "150 to 200": 8, "200 to 250": 5, "250 to 300": 4, "300 to 350": 3, "350 to 400": 2, "400 to 450": 1, "450 to 500": 1, "over 500": 5}, "percent_of_heat_by_branch": {"1": 19, "2": 22, "3": 23, "4": 4, "5": 4, "6": 2, "7 to 66": 26}, "modes_that_carry_the_most_heat": [{"branch": 3, "at": "q = (1/5, 0, 0)", "equivalent_wavevectors": 6, "frequency_cm-1": 61, "speed_km_per_s": 7.1, "lifetime_ps": 5.0, "percent_of_heat": 5.8}, {"branch": 1, "at": "q = (1/5, 0, 0)", "equivalent_wavevectors": 6, "frequency_cm-1": 34, "speed_km_per_s": 4.0, "lifetime_ps": 9.9, "percent_of_heat": 3.7}, {"branch": 3, "at": "q = (0, 0, 1/5)", "equivalent_wavevectors": 2, "frequency_cm-1": 49, "speed_km_per_s": 8.0, "lifetime_ps": 10, "percent_of_heat": 3.5}, {"branch": 3, "at": "q = (0, 1/5, 1/5)", "equivalent_wavevectors": 6, "frequency_cm-1": 74, "speed_km_per_s": 6.9, "lifetime_ps": 3.2, "percent_of_heat": 2.8}, {"branch": 3, "at": "q = (1/5, 0, 1/5)", "equivalent_wavevectors": 6, "frequency_cm-1": 77, "speed_km_per_s": 7.0, "lifetime_ps": 3.1, "percent_of_heat": 2.8}, {"branch": 2, "at": "q = (1/5, 0, 0)", "equivalent_wavevectors": 6, "frequency_cm-1": 35, "speed_km_per_s": 4.1, "lifetime_ps": 6.4, "percent_of_heat": 2.5}, {"branch": 2, "at": "q = (0, 1/5, 1/5)", "equivalent_wavevectors": 6, "frequency_cm-1": 47, "speed_km_per_s": 4.4, "lifetime_ps": 6.5, "percent_of_heat": 2.3}, {"branch": 2, "at": "q = (1/5, 0, 1/5)", "equivalent_wavevectors": 6, "frequency_cm-1": 46, "speed_km_per_s": 4.3, "lifetime_ps": 6.4, "percent_of_heat": 2.2}], "heat_capacity_weighted_anharmonic_linewidth_percent_of_frequency": 3.6, "cubic_forces_at_classical_thermal_displacements_percent_of_harmonic": 21, "four_phonon_percent_of_heat_carrying_phonons_scattering": 11, "tunnelling_percent_of_conductivity": 26}, "structure": {"cell": {"a": 9.094, "c": 11.077}, "sites": [["Ca", "6a", 0, 0, 0.25], ["Ca", "18e", 0.3715, 0, 0.25], ["Ni", "6b", 0, 0, 0], ["O", "36f", 0.0297, 0.1847, 0.4005]], "relaxed_in": "r²SCAN+U (U = 2.4 eV on Ni)", "starting_structure": "a guess, made by putting other elements into another crystal's structure, and relaxing or resizing it with learned potentials"}, "ground_state": {"method": "r²SCAN+U", "program": "dft", "energy_above_hull_meV_per_atom": 4, "magnetic_order": "none"}, "notes_on_the_results": {"notes": ["The conductivity would be 10% higher without four-phonon scattering, and unchanged in the relaxation-time approximation.", "Our own correction for the longest sound waves, which phono3py's mesh samples poorly, gives 10% of the conductivity.", "Tunnelling isn't calculated again for the mean values without four-phonon scattering, with one isotope of each element and in grains, but is held at 0.74 W/(m K).", "By the fitted force constants, the lowest optical mode at Γ is 121 cm⁻¹, with 73% of its kinetic energy on Ca (48% on Ca1 and 25% on Ca2) and 27% on O; and the lowest mode of the waves that double the cell, at q = (1/2, 0, 1/2), is 90 cm⁻¹, moving the atoms mostly perpendicular to c, with 65% of its kinetic energy on Ca (44% on Ca2 and 21% on Ca1) and 25% on O.", "A separate calculation of its harmonic spectrum, by frozen waves, found no imaginary mode at its own wavevectors."]}, "run_times": {"this_property": ["Drawing of randomly displaced supercells: 2 s on 4 vCPUs (AMD EPYC).", "r²SCAN+U single point, 68 runs: from 12 s (88 atoms, 4 k-points) to 53 s (110 atoms, 12 k-points) on 16 vCPUs (AMD EPYC), summing to 29 min.", "r²SCAN+U DFPT permittivity and Born charges with their ground state (22 atoms, 54 k-points, 288-point k-mesh for the field's response in a reduced basis): 4.0 min on 16 vCPUs (AMD EPYC).", "phono3py and FourPhonon, phonon Boltzmann transport with three-phonon scattering and randomly sampled four-phonon processes, after a fit of force constants to given forces (22 atoms, 375 three-phonon q-points): 6.5 min on 16 vCPUs (AMD EPYC).", "Together these used 10 vCPU-hours."]}}